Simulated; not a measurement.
{"formula": "Pd3Au2Bi2", "space_group": "C2/m", "property": "plasma frequency and Fermi velocity", "method": {"name": "r²SCAN", "program": "The DFT code and BoltzTraP2 26.3.1", "known_error": "In our tests on 28 metals, its plasma frequencies missed the measured ones by 13% in the median and were mostly too high, most of all in the magnets Fe and FeSn, at 1.7 and 2.6 times the measured."}, "notes": ["BoltzTraP2 interpolated the bands from 2180 irreducible k-points. The sums over the Fermi surface are at 300 K, without spin–orbit coupling. The plasma frequency is Drude's, unscreened. All electrons are taken to have one mean free path λ, which isn't calculated. Correlations that make electrons heavier are left out."], "values": {"plasma_frequency_eV": 5.13, "rms_fermi_velocity_1e5_m_per_s": 7.8, "resistivity_times_mean_free_path_1e-16_ohm_m2": 15.3, "lowest_plasma_frequency_eV": 3.99, "highest_plasma_frequency_eV": 5.67, "resistivity_times_mean_free_path_along_best_axis_1e-16_ohm_m2": 12.9, "resistivity_times_mean_free_path_along_worst_axis_1e-16_ohm_m2": 23.0}, "structure": {"cell": {"a": 8.997, "b": 4.428, "c": 6.985, "beta": 104.05}, "sites": [["Pd", "2a", 0, 0, 0], ["Pd", "4i", 0.2796, 0, 0.83], ["Au", "4i", 0.1445, 0, 0.4184], ["Bi", "4i", 0.4168, 0, 0.2294]], "relaxed_in": "r²SCAN", "starting_structure": "a calculated one from the Alexandria database"}, "ground_state": {"method": "r²SCAN", "program": "dft", "energy_above_hull_meV_per_atom": 75, "magnetic_order": "none"}, "notes_on_the_results": {"notes": ["The plasma frequency is 5.67 eV along b, 5.56 at 11° from [10−1] and 3.99 at 21° from the normal to the ab plane, with a root mean square of 5.13. On their own k-mesh, these sums have 0.32 states per eV and atom at the Fermi level.", "The resistivity times λ is 12.9 × 10⁻¹⁶ Ω m² along b, 13.3 at 12° from [10−1] and 23.0 at 21° from the normal to the ab plane, with a harmonic mean of 15.3.", "The remaining notes are on the crystal's structure and ground state.", "The crystal's relaxation began in space group P-1 with 7 atoms in the primitive cell, and ended within 0.03 Å of the higher symmetry of space group C2/m."]}, "run_times": {"this_property": ["r²SCAN single point with band energies, 6 runs (7 atoms, 360 k-points): from 13 s (bands at 290 k-points) to 22 s (bands at 320 k-points) on 16 vCPUs (AMD EPYC), summing to 2.0 min.", "BoltzTraP2, band interpolation and Boltzmann transport, 3 runs (7 atoms, 4 bands): from 7 s (290 irreducible k-points) to 21 s (2,180 irreducible k-points) on 4 vCPUs (Intel Xeon), summing to 36 s.", "Together these used 34 vCPU-minutes."]}}